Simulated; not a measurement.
{"formula": "InSnF7", "space_group": "P2_1/c", "property": "refractive index and optical absorption", "method": {"name": "r²SCAN by independent particles, moved to HSE06's gap, without excitons, local fields, phonons or spin–orbit coupling", "program": "dft", "known_error": "In our tests on 54 crystals with direct gaps over 1.2 eV, it missed the refractive index measured below the gap by 3% on average, while Abbe numbers were about a quarter too high, and absorption near the edge was often only half the measured."}, "notes": ["The onsets rest on HSE06's gap, which is too narrow in such halides, and leave out excitons, which lower a real edge and so take back part of that error. In our tests on five, that gap lay from 1.5 eV under the measured edge of absorption to 0.3 above it.", "The remaining notes are on the crystal's structure and ground state.", "The gap of a halide in r²SCAN is typically 25 to 35% too narrow, by our tests."], "structure": {"cell": {"a": 8.558, "b": 5.397, "c": 11.665, "beta": 117}, "sites": [["In", "4e", 0.1848, 0.2394, 0.2654], ["Sn", "4e", 0.2699, 0.738, 0.043], ["F", "4e", 0.0136, 0.7449, 0.9478], ["F", "4e", 0.0337, 0.5909, 0.7325], ["F", "4e", 0.26, 0.5368, 0.182], ["F", "4e", 0.2632, 0.0775, 0.4539], ["F", "4e", 0.2796, 0.0262, 0.1497], ["F", "4e", 0.2933, 0.5543, 0.4141], ["F", "4e", 0.4737, 0.2086, 0.3647]], "relaxed_in": "r²SCAN", "starting_structure": "a guess, made by putting other elements into another crystal's structure, and relaxing or resizing it with learned potentials"}, "values": {"refractive_index_at_long_wavelengths": 1.49, "electronic_permittivity": 2.23, "refractive_index_at_589_nm": 1.5, "birefringence_at_long_wavelengths": 0.007, "birefringence_at_589_nm": 0.007, "abbe_number": 71, "onset_of_direct_absorption_at_1_per_μm_eV": 5.9, "onset_above_band_gap_eV": 0.19, "onset_of_direct_absorption_at_10_per_μm_eV": 6.95, "direct_absorption_at_589_nm_per_μm": 0, "efficiency_of_an_ideal_solar_cell_0.5_μm_thick_by_direct_absorption_percent": 0.0}, "ground_state": {"method": "r²SCAN", "program": "dft", "energy_above_hull_meV_per_atom": 0, "magnetic_order": "none"}, "notes_on_the_results": {"notes": ["Every transition is moved up by 1.41 eV, which makes the least direct gap 5.70 eV, as in HSE06. That is also its band gap.", "The transition across r²SCAN's least direct gap, at Γ, is weak: its Kane energy 2|p|²/m is 0.73 eV, as a mean over polarisations. That is summed over the 2 transitions within about 0.03 eV of the lowest. The first transition at that point whose mean Kane energy is 1 eV or more lies 0.85 eV higher.", "Some polarisation reaches 1 per μm at 5.75 eV, and at 6.14 eV all of them do, a spread of 0.39 eV. The first polarisation lies nearly perpendicular to the ab plane and the last at 23° from a, 75° apart.", "Up to 13 eV, the mean ε₂, smoothed by 0.1 eV, has a peak of 1.4 at 11.6 eV."]}, "run_times": {"this_property": ["HSE06 single point with band energies (36 atoms, 12 k-points, bands at 7 k-points): 41 s on 16 vCPUs (AMD EPYC).", "r²SCAN single point with independent-particle optics (36 atoms, 36 k-points, 18-point k-mesh for the optics, 257 bands, k·p interpolation between the k-points): 38 s on 16 vCPUs (AMD EPYC).", "r²SCAN single point with independent-particle optics (36 atoms, 36 k-points, 1 k-point for the optics, 61 empty bands): 17 s on 16 vCPUs (AMD EPYC).", "Together these used 26 vCPU-minutes."]}}